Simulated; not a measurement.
{"film": "amorphous In–Ga oxide (In:Ga = 2:1)", "defect": "one H in an oxygen vacancy", "method": "Plane-wave PAW DFT in VASP 6.6.1, with the potentials In_d, Ga_d_GW, Zn, O and H, at 450 eV, in a periodic amorphous cell of about 72 metal atoms, made self-consistent at the one k-point (¼, ¼, ¼). Each run begins with a rough one in PBEsol, which in a charged cell gives a BRMIX warning, as it starts from neutral atoms. Every run is a single point at a structure that r²SCAN relaxed in our DFT code, in a cell that a learned potential had quenched. A defect's structure is a minimum from a search about one site. It needn't be the lowest there, nor its charge the stable one. The cell has one defect for about 100 O, and a uniform background cancels any charge. Its O are matched to the perfect film's by the least movement, which also names any vacant site, and a distance from the defect is from the nearest of that site and its H. r²SCAN and LAK are meta-GGAs, and HSE06 is a screened hybrid. A shift is a core electron's binding energy, as XPS sees it, less its element's mean in the perfect cell. An initial-state shift has no hole, and is that of the depth of r²SCAN's 1s level, for the metals too. A shift with the hole comes from the cost in total energy of taking an electron from one atom's O 1s, In 3d, Ga 2p or Zn 2p shell and out of the cell, while the valence electrons relax, without spin, and the atoms and the other core electrons are held. That cost less the 1s level's depth is set against its mean over eight O, or two atoms of that metal, drawn at random from the perfect cell, and the difference is added to the initial-state shift. A defect's cell is aligned with the perfect one on the levels of the half of the atoms that lie furthest from the defect. The atoms described are any hydroxyl's O, the nearest metal to any H on metal and, where electrons are trapped, the nearby metal or pair of metals whose spheres gain most s electrons in r²SCAN. Beside an H, those must also match the metals that hold the electrons in our DFT code. If that leaves no O or no metal, the most changed one is added, which is that within 4 Å whose 1s level the defect moves most, up or down. In, Ga and Zn count as bonded to O within 2.65, 2.35 and 2.5 Å, and to H within 2.45, 2.2 and 2.25, and H to O within 1.3.", "film's_making": "The film is modelled by 8 cubic, periodic and stoichiometric cells of 180 atoms, with no surface and no hydrogen of their own. A learned potential cooled each from a melt, at 10 K/ps from 1,900 to 700 K, at no pressure. r²SCAN relaxed the cells to zero pressure, though a cube keeps a shear stress of about 1 GPa, and aged them: it put a vacancy (neutral, and +2) or a proton at each O, or a hydride beside each metal atom, relaxed, undid that and relaxed again, and kept any form that was over 0.04 eV lower with no O–O or metal–metal bond. A wider search can still find lower ones. A sputtered or ALD film isn't made so, and its structure may differ.", "known_errors": "An initial-state shift can have the wrong sign beside a defect: in our first 450 or so defects, r²SCAN's hole added 0.4 to 1.0 eV at a hydroxyl, and took 0.3 to 1.0 eV from a metal with trapped electrons, 0.2 ± 0.1 from a hydride's metal and 0.1 ± 0.2 from an O beside a vacancy. Beside a charged defect that was alone, with no free carriers, the shifts would be roughly 0.2 eV higher for each positive charge and lower for each negative one, which can be 100% of them, and that isn't added. The few drawn atoms leave the zero of the shifts with a hole unsure by about 0.04 eV, or 8% of a shift of 0.5 eV. In five defects' cells, a cutoff of 600 eV or four k-points moved r²SCAN's shifts by at most 0.01 eV, or 2% of their mean size. Between gases, such shifts were within about 5% of those of PySCF with all electrons, though each metal had only two or three gases. No larger cell was tried, and no second code has repeated a film.", "lab_check": "Against hydroxyls' measured O 1s shifts in eight crystalline hydroxides and oxyhydroxides, r²SCAN's were 14% (0.16 eV) off on average, mostly too small, which passes our bar of 25%. LAK's and HSE06's were 12% off. In amorphous InGaZnO₄, ZnGa₂O₄ and ZnAl₂O₄, seven separations of O 1s from a metal's line, less the same in that metal's own oxide, were 92% (0.23 eV) off in r²SCAN, which misses that bar, though the sources themselves scatter by 0.1 to 0.3 eV. The shifts of metal–metal bonds in GaSe and InSe had the right sign and were 33% too small, but are too few for a test. No shift at a vacancy or a hydride was checked.", "series": "XPS shifts: single H atoms in oxygen vacancies in amorphous In–Ga oxide (In:Ga = 2:1)", "cell": {"name": "cell 7, site 147", "atoms_with_no_defect": "In48 Ga24 O108", "side_Å": 13.21, "film's_density_g/cm³": 6.44}, "charge": "−1", "hydrogen_is": "H on metal", "metals_about_the_vacant_site_in_the_perfect_film": "In2Ga", "atoms_within_4_Å_of_the_defect_or_described_below,_by_their_numbers_in_this_cell,_xyz_in_Å": "the vacant site: -1.80 -0.16 -0.39; H 179: 0.00 0.00 0.00; Ga 48: -2.83 0.97 0.13; In 10: -0.32 -1.45 1.00; In 4: 0.54 1.62 0.71; In 6: -1.83 0.23 -2.30; O 144: 0.36 0.96 -1.99; O 120: -3.27 -0.19 1.62; O 153: 0.02 0.29 2.58; O 78: -0.09 -2.42 -0.94; O 116: -2.25 -2.56 0.72; O 118: -1.54 2.31 0.69; O 176: -2.51 -1.74 -2.79; Ga 70: 1.83 -0.06 -2.34; O 72: 2.62 1.20 0.72; O 157: 1.71 -2.23 1.11; In 12: -2.07 -3.10 -1.28; Ga 55: -3.98 -1.88 1.02; O 145: 2.67 -1.32 -1.28; O 130: -2.01 2.41 -2.37; O 174: -4.40 1.99 0.28; O 99: -5.17 -0.98 -0.15; In 3: 3.32 -0.80 0.72; O 178: 0.67 3.53 -0.25; Ga 67: 1.70 -3.05 -0.99; O 133: -0.57 -2.48 2.83; O 141: -3.46 0.79 -3.83", "about_this_form": ["A wider search in r²SCAN has since found a lower form at this site and charge.", "Its H is bonded as at charge +1, and metals nearby trap the two further electrons. Except in Ga-rich films with no In, such forms nearly always lie over their site's form at +1 in HSE06, even with the Fermi level at the conduction edge."], "atoms": [{"line": "O 1s of atom 144", "is": "the most changed O within 4 Å", "neighbours_(and_how_many_O_each_metal_has)": "Ga at 1.83 Å (4 O), In at 2.14 Å (7 O), In at 2.33 Å (5 O); H at 2.24 Å", "from_the_defect_Å": 2.24, "in_the_perfect_film": "Ga at 1.85 Å (4 O), In at 2.22 Å (6 O), In at 2.33 Å (6 O), In at 2.38 Å (6 O)", "moved_from_there_Å": 0.2, "initial-state_shift_in_r²SCAN_eV": -0.04, "of_which_the_change_from_the_perfect_film_eV": -0.67, "shift_with_the_hole_eV": {"r²SCAN": -0.18, "LAK": -0.19, "HSE06": -0.21}}, {"line": "In 3d of atom 10", "is": "the nearest metal to an H on metal", "neighbours": "O at 2.12, 2.18, 2.19, 2.24 and 2.37 Å; H at 1.79 Å; nearest metal In at 3.20 Å", "from_the_defect_Å": 1.79, "in_the_perfect_film": "O at 2.12, 2.13, 2.14, 2.20, 2.32 and 2.32 Å; nearest metal In at 3.24 Å", "moved_from_there_Å": 0.21, "initial-state_shift_in_r²SCAN_eV": 0.14, "of_which_the_change_from_the_perfect_film_eV": 0.22, "shift_with_the_hole_eV": {"r²SCAN": -0.08, "LAK": -0.09, "HSE06": -0.08}}, {"line": "Ga 2p of atom 48", "is": "a metal with a share of the trapped electrons", "neighbours": "O at 1.88, 1.94 and 1.95 Å; nearest metal In at 2.73 Å", "from_the_defect_Å": 1.62, "in_the_perfect_film": "O at 1.83, 1.83, 1.87 and 1.94 Å; nearest metal In at 3.20 Å", "moved_from_there_Å": 0.38, "s_electrons_gained_in_r²SCAN": 0.13, "initial-state_shift_in_r²SCAN_eV": 0.0, "of_which_the_change_from_the_perfect_film_eV": -0.04, "shift_with_the_hole_eV": {"r²SCAN": -0.51, "LAK": -0.54, "HSE06": -0.53}}, {"line": "In 3d of atom 6", "is": "a metal with a share of the trapped electrons", "neighbours": "O at 2.14, 2.19, 2.30, 2.31 and 2.33 Å; nearest metal Ga at 2.73 Å", "from_the_defect_Å": 1.95, "in_the_perfect_film": "O at 2.08, 2.10, 2.13, 2.15, 2.28 and 2.38 Å; nearest metal In at 3.16 Å", "moved_from_there_Å": 0.19, "s_electrons_gained_in_r²SCAN": 0.08, "initial-state_shift_in_r²SCAN_eV": 0.08, "of_which_the_change_from_the_perfect_film_eV": 0.23, "shift_with_the_hole_eV": {"r²SCAN": -0.35, "LAK": -0.36, "HSE06": -0.39}}], "other_atoms_within_4_Å": {"columns": "the atom (and its neighbours), its distance from the defect in Å, its initial-state shift in r²SCAN, and the change in that from the perfect film, in eV", "rows": ["In 4 (5 O and 1 H, was 6 O) 1.84 0.21 0.22", "O 120 (Ga3) 2.50 0.36 -0.09", "O 153 (In4, was In3) 2.60 -0.51 -0.21", "O 78 (In2Ga) 2.60 -0.69 -0.14", "O 116 (In3Ga) 2.68 0.18 0.00", "O 118 (In3Ga) 2.71 0.26 0.09", "O 176 (In2Ga) 2.96 0.03 -0.01", "Ga 70 (4 O) 2.97 -0.26 -0.23", "O 72 (In4) 2.97 0.02 -0.03", "O 157 (In3Ga) 3.02 -0.14 -0.09", "In 12 (5 O) 3.08 0.11 0.06", "Ga 55 (4 O) 3.12 0.34 -0.05", "O 145 (In2Ga2, was InGa2) 3.25 0.05 -0.12", "O 130 (In3Ga, was In2Ga) 3.25 -0.34 0.07", "O 174 (InGa2) 3.44 -0.04 -0.12", "O 99 (InGa2) 3.48 0.39 -0.26", "In 3 (5 O) 3.49 0.04 -0.09", "O 178 (In3Ga, was In3) 3.60 -0.06 0.35", "Ga 67 (5 O) 3.63 -0.22 -0.12", "O 133 (In4) 3.81 0.15 0.03", "O 141 (In3Ga) 3.94 -0.02 0.01"]}, "initial-state_shifts_in_r²SCAN_of_the_cell's_107_O": {"mean_change_from_the_perfect_film_of_the_16_within_4_Å_eV": -0.07, "greatest_eV": {"here": 0.95, "at_the_same_sites_in_the_perfect_film": 0.89}, "number_over_+0.8_eV": {"here": 3, "at_the_same_sites_in_the_perfect_film": 3}}, "rough_addition_to_the_shifts_beside_the_defect_if_it_were_alone,_with_no_background_or_free_carriers,_as_a_point_charge_in_the_film's_calculated_static_permittivity_eV": -0.17, "mean_seconds_for_one_hole_on_16_vCPUs,_with_the_last_two_starting_from_r²SCAN's_orbitals": {"the start in PBEsol": 304, "r²SCAN": 460, "LAK": 656, "HSE06": 2848}, "run_times": ["r²SCAN ground state, with core levels and field gradients, in VASP, 2 runs (180 atoms): 722 to 745 s each on 16 vCPUs (AMD EPYC).", "single points with a core hole in r²SCAN, then LAK, then HSE06, in VASP, 4 runs (180 atoms): 3,526 to 4,806 s each on 16 vCPUs (AMD EPYC, Intel Xeon).", "LAK ground state, with core levels and field gradients, in VASP (180 atoms): 890 s on 16 vCPUs (AMD EPYC).", "HSE06 ground state, with core levels and field gradients, in VASP (180 atoms): 3,536 s on 16 vCPUs (AMD EPYC)."]}